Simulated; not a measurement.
{"step": "MoOF3* → MoOF2* + F*", "covered_by": "O*, 12 in the cell, or 10.7 a nm²", "face": "Mo(110)", "about": "Part of a network of reactions for the thermal atomic layer deposition of Mo on itself. The slab was cut from the crystal at rev-vdW-DF2's lattice (a = 3.149 Å), and is 6.7 Å thick, with its lowest 50% of atoms held. In rev-vdW-DF2's tests of this slab with Cl, CO and an adatom, a finer k-mesh than the energies' moved an energy of adsorption by up to 0.03 eV (1.5%), a wider cell (where the site was the same) by 0.02 eV (0.8%), and more held layers by 0.02 eV (0.9%), where the percentages are of those energies' mean size. ", "method": "Plane-wave PAW DFT in our DFT code. rev-vdW-DF2 made the structures and vibrations, from starts that learned potentials proposed, and r²SCAN+rVV10, optB88-vdW and RPBE are single points on those structures. optB88-vdW is close kin to rev-vdW-DF2, so their agreement shows little. RPBE has no dispersion, so it binds large fragments too weakly, to the slab and to each other. A star marks what is adsorbed. Energies are electronic, with no zero-point energy unless they say so. PET-MAD ran with D3 dispersion. The slab is Mo64, with its lowest 32 atoms held, in a cell of 1.12 nm² by 22.5 Å, with a dipole correction. Its k-mesh is 2×2 shifted for structures and 3×3 for energies, which are extrapolated from a Gaussian smearing of 0.2 eV. Each energy had a search for lower electronic states. rev-vdW-DF2's also tested for a magnet, and the other methods have spin only where it found one. In a bond or a structure the slab's atoms are marked (s) and the layer's (l), and z is from the slab's highest atom under the layer alone. Atoms count as bonded within 1.22 times the sum of their covalent radii plus 0.1 Å, and hollows of different stacking aren't told apart. Wavenumbers are with the slab held still, so by the reduced mass the stretch of a bond to one of its atoms is too low, by up to about half where that atom is much the lighter. The layer is held still too, so the stretch of a heavy atom's bond to one of its light atoms can be several times too low. The layer's copies are spectators, and whatever the equation names is added to them. Every structure has that same count, which stay whole on the slab but are arranged anew, and its energy is taken against the layer alone, as its own search arranged it, which needn't be the lowest way. What is added can squeeze the spectators into the rest of a small cell, which can cost more than on a wide face at this coverage. Only a metal atom that is added, bare or in a complex, may bond to spectators, and not if one of its ligands is their like. Any other bond to one counts as another species, and so as another step. Whether such a layer would form, or last at a process's temperature, isn't tested here. Each reactant and product is at its lowest found, in a cell of its own with the whole layer.", "the_layer_alone_in_rev-vdW-DF2": {"copies_by_their_bonds": {"O to 3 Mo": 11, "O to 4 Mo": 1}}, "search": "The learned potential PET-MAD began 18 scans and 40 guesses with the bonds half made, tried tops in 64 further arrangements of the spectators, and refined the lowest. A further search put DFT's top on the clean face among the spectators. DFT tried only the lowest few paths, and a lower one may exist. Moves between sites, of the spectators too, are taken to be faster than the step.", "known_errors": ["Against 15 barriers of small molecules on Ru, Rh, Ir and NiAl, derived from measurements (three are those of functionals that match molecular beams, one of them RPBE), the mean absolute error was 0.41 eV (46% of the mean size) in rev-vdW-DF2, 0.50 (55%) in r²SCAN+rVV10, 0.35 (39%) in optB88-vdW and 0.16 (18%) in RPBE. On average rev-vdW-DF2 put the 7 from the gas 0.56 eV (77%) too low, the 5 splittings on the surface 0.29 eV (31%) too low and the 3 recombinations 0.28 eV (22%) too high. In rev-vdW-DF2, 29 differences between them of over 0.2 eV (0.87 on average) were 58% off, and 86% had the right sign. So rev-vdW-DF2 missed our pass mark (0.2 eV and 25%, with differences under 50% off and 85% right in sign). RPBE met it. Trends between faces are barely tested. No measured case had a halogen, a precursor or a large ligand, or was on Mo or a silicide.", "In all 26 whole reactions that were checked against tabulated enthalpies (of metal halides, carbonyls and RuO₄), all four methods put the way from the gaseous precursor to the film too far uphill, by a mean 1.6 to 1.9 eV a molecule (47% to 57% of the mean size). Their spread doesn't show this error, and how it's shared among the steps is unknown.", "That check is of clean faces. Among spectators only two values were checked, water's binding among O on Ru and CO's barrier to burning among O on Rh (with 0.44 of a layer, against the measured 0.5), and the mean absolute error was 0.18 eV (20% of the mean size) in rev-vdW-DF2, 0.33 (37%) in r²SCAN+rVV10, 0.18 (21%) in optB88-vdW and 0.27 (30%) in RPBE. These are too few for a pass.", "A lower arrangement may exist. A fragment that is no step's reactant has seldom had such a start.", "Of 161 random states and tops on covered faces, a search twice as long from another seed found one lower by over 0.1 eV for 29 (18%), by 1.12 eV at most, and only a higher one for 25. It found one for 1 of the 2 that had none.", "In 14 random cases with no spin in the narrower cells, VASP's r²SCAN+rVV10 gave the saddles' heights over their two ends within 0.008 eV of this program's on average (1.0% of their mean size), and 0.04 eV at worst."], "outcome": "The top is a saddle that was converged on DFT's forces, with a negative curvature along its mode. DFT relaxations from its two sides gave the structures before and after it. Those could stop at 0.05 eV/Å, so either may be a shelf and no true minimum.", "top_above_the_reactants_eV": {"covered": {"rev-vdW-DF2": 0.78, "r²SCAN+rVV10": 0.79, "optB88-vdW": 0.72, "RPBE": 0.95, "range": "0.23 eV, 28% of their mean size (0.07 eV without RPBE)"}, "clean": {"rev-vdW-DF2": 0.44, "r²SCAN+rVV10": 0.38, "optB88-vdW": 0.41, "RPBE": 0.64}}, "top_above_the_products_eV": {"covered": {"rev-vdW-DF2": 0.98, "r²SCAN+rVV10": 1.03, "optB88-vdW": 0.88, "RPBE": 1.25, "range": "0.37 eV, 36% of their mean size (0.15 eV without RPBE)"}, "clean": {"rev-vdW-DF2": 0.6, "r²SCAN+rVV10": 0.61, "optB88-vdW": 0.58, "RPBE": 0.64}}, "reaction_energy_eV": {"covered": {"rev-vdW-DF2": -0.2, "r²SCAN+rVV10": -0.24, "optB88-vdW": -0.16, "RPBE": -0.29, "range": "0.13 eV, 58% of their mean size (0.08 eV without RPBE)", "signs": "agree"}, "clean": {"rev-vdW-DF2": -0.16, "r²SCAN+rVV10": -0.23, "optB88-vdW": -0.16, "RPBE": 0.0}}, "rise_of_the_top_from_the_clean_face_eV": {"r²SCAN+rVV10": 1.98, "optB88-vdW": 1.98, "RPBE": 2.35, "signs": "agree"}, "rates": {"about": "By transition-state theory, at kT/h over the highest in free energy of the top and the two sides, with no tunnelling, diffusion or count of equivalent paths. Where two fragments meet, a constant is per site, and is to be multiplied by both coverages. The adsorbate's atoms vibrate harmonically on a rigid slab, with imaginary modes and those under 50 cm⁻¹ raised to that, which understates the entropy of what is loosely bound. They leave out the layer's own vibrations and the entropy of its arrangements.", "°C": [200, 300, 400], "forward": {"rev-vdW-DF2_zero_point_change_to_the_top_eV": -0.01, "rev-vdW-DF2_prefactor_over_the_top_at_300_°C_per_s": "5.6e+12", "log10_rate_constant_per_s": {"rev-vdW-DF2": [4.4, 5.9, 6.9], "r²SCAN+rVV10": [4.4, 5.9, 6.9], "optB88-vdW": [5.1, 6.5, 7.4], "RPBE": [2.6, 4.4, 5.7], "range": [2.5, 2.1, 1.7], "range_without_RPBE": [0.7, 0.6, 0.5]}}, "backward": {"rev-vdW-DF2_zero_point_change_to_the_top_eV": -0.01, "rev-vdW-DF2_prefactor_over_the_top_at_300_°C_per_s": "6.8e+12", "log10_rate_constant_per_s": {"rev-vdW-DF2": [2.5, 4.3, 5.6], "r²SCAN+rVV10": [1.9, 3.9, 5.2], "optB88-vdW": [3.5, 5.2, 6.3], "RPBE": [-0.4, 1.9, 3.6], "range": [3.9, 3.3, 2.7], "range_without_RPBE": [1.6, 1.3, 1.1]}}}, "in_rev-vdW-DF2": {"apart": {"MoOF3*": "Mo to 4 Mo; F to 1 Mo (×2); O to 3 Mo", "MoOF2*": "Mo to 4 Mo; F to 1 Mo; O to 2 Mo", "F*": "F to 3 Mo"}, "along_the_path": {"before": {"eV_against_the_top_on_the_structures_mesh": -0.28, "parting_Mo1–F4_Å": 2.0, "bonded": "Mo to 3 Mo; F to 1 Mo; O to 3 Mo"}, "top": {"eV_against_the_top_on_the_structures_mesh": 0.0, "parting_Mo1–F4_Å": 2.57, "bonded": "Mo to 3 Mo; F to 2 Mo; O to 3 Mo"}, "after": {"eV_against_the_top_on_the_structures_mesh": -0.27, "parting_Mo1–F4_Å": 3.21, "bonded": "Mo to 4 Mo; F to 3 Mo; O to 3 Mo"}}, "at_the_top": {"bonds_to_the_slab_Å": {"Mo1–Mo(s)": [2.54, 2.69, 3.01], "F4–Mo(s)": [2.14, 2.25], "O5–Mo(s)": [2.11, 2.12, 2.15]}, "own_bonds_Å": {"Mo1–F2": 1.86, "Mo1–F3": 1.86, "Mo1–O5": 1.98}, "bader_charge_e": -1.33, "bader_charges_e": {"Mo1": 1.57, "F2": -0.57, "F3": -0.58, "F4": -0.68, "O5": -1.06}, "work_function_eV": {"the_layer_alone": 5.94, "with_it": 6.01}, "wavenumbers_cm-1": "164i 67 86 109 116 143 174 205 265 378 435 440 562 637 653", "to_the_nearest_spectators_Å": ["F4–O(l) 2.55", "O5–O(l) 2.70", "O5–O(l) 2.88"], "structure_Å": "Mo1 0.00 0.00 2.06; F2 0.42 -1.54 3.02; F3 -1.40 0.82 2.97; F4 0.57 2.45 1.53; O5 1.77 0.21 1.20; Mo(s) 1.49 -1.36 -0.17; Mo(s) 0.62 1.25 -0.24; Mo(s) -1.29 -0.98 0.10; Mo(s) -0.29 3.74 -0.11; Mo(s) 3.33 0.99 -0.07; O(l) -1.83 3.16 1.04; O(l) 2.72 -2.31 1.07; O(l) 4.65 0.03 1.12"}}, "doubts": ["Some of these results are doubtful; see the notes after them."], "notes_on_the_results": {"doubts": ["In rev-vdW-DF2 1 of 6 starts of MoOF2* didn't stay as they were. The lowest of those bonded to a spectator, or changed or pushed off one, 0.63 eV above the given state.", "In rev-vdW-DF2 1 of 5 starts of MoOF2* on the clean face didn't stay as they were. The lowest of those became MoF2* + O*, 0.10 eV above the given state, which may be short-lived."]}, "run_times": ["a search for a fragment's layers with the learned potential PET-MAD (89 atoms): 1,288 s on 16 vCPUs (AMD EPYC).", "anneals by molecular dynamics, and relaxations with a learned potential, and not DFT (76 atoms): 125 s on one shared H100.", "relaxations with a learned potential, and not DFT (76 atoms): 2 s on one shared H100.", "rev-vdW-DF2 relaxation of a slab in our DFT code, 5 runs (76 atoms): 40 to 62 s each on 16 vCPUs (AMD EPYC).", "rev-vdW-DF2 single point on a slab in our DFT code, with a search for lower electronic states, 3 runs (76 to 81 atoms): 17 to 409 s each on 16 vCPUs (AMD EPYC).", "a search for a fragment's poses with the learned potential PET-MAD (69 atoms): 295 s on 16 vCPUs (AMD EPYC).", "a search for a step's saddles with the learned potential PET-MAD, 3 runs (69 to 81 atoms): 472 to 833 s each on 16 vCPUs (AMD EPYC).", "a search for a fragment's poses among spectators with the learned potential PET-MAD (81 atoms): 218 s on 16 vCPUs (Intel Xeon).", "rev-vdW-DF2 search for a saddle and its ends in our DFT code, with the learned potential PET-MAD choosing the steps (81 atoms): 801 s on 16 vCPUs (Intel Xeon).", "r²SCAN+rVV10 single point on a slab in our DFT code, with a search for lower electronic states, 2 runs (76 to 81 atoms): 117 to 206 s each on 16 vCPUs (AMD EPYC).", "optB88-vdW single point on a slab in our DFT code, with a search for lower electronic states, 2 runs (76 to 81 atoms): 35 to 57 s each on 16 vCPUs (AMD EPYC).", "RPBE single point on a slab in our DFT code, with a search for lower electronic states, 2 runs (76 to 81 atoms): 31 to 61 s each on 16 vCPUs (AMD EPYC).", "rev-vdW-DF2 force constants of an adsorbate by finite differences in our DFT code (81 atoms): 382 s on 16 vCPUs (AMD EPYC)."]}